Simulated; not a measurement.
{"fragment": "CH3C(CH2)CH3", "formula": "C4H8", "face": "Mo₅Si₃(110)", "about": "Part of a network of reactions for the thermal atomic layer deposition of Mo5Si3 on itself. The slab was cut from the crystal at rev-vdW-DF2's lattice (a = 9.661, c = 4.905 Å), and is 6.8 Å thick, with its lowest 39% of atoms held and Si outermost. In rev-vdW-DF2 it had the lowest surface energy of 18 endings of 3 low-index faces that aren't polar, each in its smallest cell, at chemical potentials midway between those of the film's equilibria with its two neighbouring solids. In rev-vdW-DF2's tests of this slab with Cl, CO and an adatom, a finer k-mesh than the energies' moved an energy of adsorption by up to 0.01 eV (0.7%), a wider cell (where the site was the same) by 0.010 eV (0.5%), and more held layers by 0.11 eV (5.8%), where the percentages are of those energies' mean size.", "method": "Plane-wave PAW DFT. rev-vdW-DF2 made the structures and vibrations, from starts that learned potentials proposed, and r²SCAN+rVV10, optB88-vdW and RPBE are single points on those structures. optB88-vdW is close kin to rev-vdW-DF2, so their agreement shows little, and RPBE has no dispersion, so it binds large fragments too weakly. A star marks what is adsorbed. Each fragment is alone in its cell on a clean face, where a film that grows is crowded and rough. Energies are electronic, with no zero-point energy unless they say so. The slab is Mo30Si24, with its lowest 21 atoms held, in a cell of 1.01 nm² by 25 Å, with a dipole correction. Its k-mesh is 2×2 shifted for structures and 3×3 for energies, which are extrapolated from a Gaussian smearing of 0.2 eV. Each energy had a search for lower electronic states. rev-vdW-DF2's also tested for a magnet, and the other methods have spin only where it found one. Free molecules and solids were relaxed in rev-vdW-DF2 too, in cells and meshes of their own, and each method has one cutoff for them and the slab. Atoms count as bonded within 1.22 times the sum of their covalent radii plus 0.1 Å, and hollows of different stacking aren't told apart. Wavenumbers are with the slab held still, so by the reduced mass the stretch of a bond to one of its atoms is too low, by up to about half where that atom is much the lighter.", "search": "The learned potential PET-MAD relaxed 112 starts, which were made by docking it at random sites. It then tried 64 changes to the lowest. Another learned potential relaxed 144 more starts. DFT relaxed 3 of the proposed structures.", "known_errors": ["Against 9 binding energies of H, O and small molecules on Ru, Rh and Ir, derived from measurements, the mean absolute error was 0.33 eV (29% of the mean size) in rev-vdW-DF2, 0.49 (43%) in r²SCAN+rVV10, 0.33 (29%) in optB88-vdW and 0.29 (25%) in RPBE. In rev-vdW-DF2, all of them were too strong. RPBE's error is mostly that of NH₃ and two alkanes, which it binds too weakly or not at all. In rev-vdW-DF2, 7 differences between them of over 0.2 eV (0.61 on average) were 25% off, and 100% had the right sign. So rev-vdW-DF2 missed our pass mark (0.2 eV and 25%, with differences under 50% off and 85% right in sign). Trends between faces are barely tested. No measured case had a halogen, a precursor or a large ligand, or was on Mo or a compound.", "A random 75 early fragments were searched again, about three times as hard and from another seed. In rev-vdW-DF2 that found a state over 0.1 eV lower (3% of a mean formation energy) in 6 of them, by at most 0.8 eV. The larger ones among them had had about 50 to 65 starts on PET-MAD, where later ones have 112."], "adsorption_energy_eV": {"reaction": "CH3C(CH2)CH3(g) → CH3C(CH2)CH3*", "rev-vdW-DF2": -1.36, "r²SCAN+rVV10": -1.5, "optB88-vdW": -1.37, "RPBE": -0.46, "range": "1.04 eV, 89% of their mean size (0.14 eV without RPBE)", "signs": "agree"}, "formation_energy_eV": {"reaction": "4 CH4(g) → CH3C(CH2)CH3* + 4 H2(g)", "rev-vdW-DF2": 1.93, "r²SCAN+rVV10": 2.2, "optB88-vdW": 1.9, "RPBE": 3.21, "range": "1.31 eV, 57% of their mean size (0.30 eV without RPBE)", "signs": "agree"}, "desorption": {"about": "Whole, by detailed balance with an ideal gas, assuming that every collision sticks with no barrier, on 15 sites a nm². It may react sooner. The adsorbate's atoms vibrate harmonically on a rigid slab, with imaginary modes and those under 50 cm⁻¹ raised to that, which understates the entropy of what is loosely bound.", "°C": [200, 300, 400], "rev-vdW-DF2_zero_point_change_on_adsorbing_eV": 0.04, "free_energy_of_adsorption_at_10_Pa_eV": {"rev-vdW-DF2": [-0.01, 0.27, 0.54], "r²SCAN+rVV10": [-0.14, 0.13, 0.4], "optB88-vdW": [-0.01, 0.26, 0.53]}, "log10_rate_constant_per_s": {"rev-vdW-DF2": [4.0, 6.3, 8.0], "r²SCAN+rVV10": [2.5, 5.1, 7.0], "optB88-vdW": [3.9, 6.3, 7.9], "range": [1.5, 1.2, 1.0]}, "unbound_at_this_structure_or_too_weakly_bound_for_a_rate_in": ["RPBE"]}, "in_rev-vdW-DF2": {"bonded": "C to 1 Si (×2)", "bonds_to_the_slab_Å": {"C1–Si(s)": [1.92], "C4–Si(s)": [1.96]}, "own_bonds_Å": {"C1–C4": 1.55, "C4–C5": 1.53, "C4–C9": 1.53}, "bader_charge_e": -1.14, "bader_charges_e": {"C1": -0.65, "C4": -0.54, "C5": 0.02, "C9": 0.02}, "work_function_eV": {"clean": 4.92, "with_it": 4.42}, "largest_move_of_a_slab_atom_Å": 0.12, "wavenumbers_cm-1": "48 75 148 221 237 265 287 371 389 463 614 685 792 927 932 979 1009 1067 1126 1164 1187 1344 1362 1383 1423 1428 1441 1443 2908 2911 2933 2969 2972 2984 2989 2994", "structure_Å": "C1 0.00 0.00 1.89; H2 0.89 0.21 2.50; H3 -0.44 -0.95 2.24; C4 -1.03 1.16 1.95; C5 -0.40 2.40 2.61; H6 -1.10 3.25 2.61; H7 -0.15 2.16 3.66; H8 0.52 2.71 2.10; C9 -2.31 0.75 2.68; H10 -2.77 -0.14 2.22; H11 -2.08 0.51 3.73; H12 -3.06 1.56 2.67; Si(s) 0.49 -0.22 0.05; Si(s) -1.39 1.52 0.06"}, "run_times": ["a search for a fragment's poses with the learned potential PET-MAD (66 atoms): 313 s on 16 vCPUs (AMD EPYC).", "relaxations with a learned potential, and not DFT (66 atoms): 18 s on one shared H100.", "rev-vdW-DF2 relaxation of a slab, 4 runs (54 to 66 atoms): 20 to 723 s each on 16 vCPUs (AMD EPYC, Intel Xeon).", "rev-vdW-DF2 single point on a slab, with a search for lower electronic states, 3 runs (54 to 66 atoms): 17 to 363 s each on 16 vCPUs (AMD EPYC, Intel Xeon).", "r²SCAN+rVV10 single point on a slab, with a search for lower electronic states, 2 runs (54 to 66 atoms): 51 to 289 s each on 16 vCPUs (AMD EPYC, Intel Xeon).", "optB88-vdW single point on a slab, with a search for lower electronic states, 2 runs (54 to 66 atoms): 41 to 64 s each on 16 vCPUs (Intel Xeon).", "RPBE single point on a slab, with a search for lower electronic states, 2 runs (54 to 66 atoms): 41 to 50 s each on 16 vCPUs (Intel Xeon).", "rev-vdW-DF2 force constants of an adsorbate by finite differences in the DFT code, 2 runs (66 atoms): 308 to 690 s each on 16 vCPUs (AMD EPYC, Intel Xeon)."]}